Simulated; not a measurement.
{"material": "amorphous SiO₂/largely crystalline HfO₂ with an oxide layer of 50% La and 50% Sm", "family": "dipole layers between amorphous silica and largely crystalline hafnia", "design": {"dopant": "La", "codopant": "Sm", "share": 50}, "added_cations_1e14_per_cm2": {"La": 3.63, "Sm": 3.63}, "method": "Learned potentials made this structure. NEP89 quenched the two films, and PET-MAD relaxed them, and then, with every mass set to 25 u, melted the middle of the stack at 5000 K, held it at 3200 K for 4.5 ps, cooled it to 1400 K in 9 ps and then to 100 K, and relaxed it. r²SCAN in our DFT code at 500 eV (PAW, Γ point, dipole correction) then relaxed it for up to 12 steps, towards 0.12 eV/Å. Atoms tagged 0 stayed where the potentials put them, and those tagged 2 moved as one body. The undoped stacks' and crystalline oxides' values were calculated beforehand in our DFT code, with the same PAW files. A threshold shift is the vacuum step of a blank, which is the same stack with a layer of HfO₂, less this stack's. The learned potential is poor for open 4f shells, so it melted Y in place of Sm, and only the DFT relaxation tells the two apart. There Sm is trivalent, with its 4f electrons held in the core, so their levels are left out of the gap.", "check_against_measurements": "This method missed its check: for six elements, differences between mean shifts were 0.32 V off, where 0.25 was allowed and predicting no change gives 0.44. That supports a large change's direction, and not its size. The other quantities are unchecked. No measured shift was compared for Sm.", "limits": "There is no silicon channel, gate metal or fixed charge, and the layer was put at the interface by hand. The potentials have no explicit long-range electrostatics. PET-MAD's energies favour large dipoles more than r²SCAN's do, so it probably exaggerates differences between layers. The slab's free faces can set its gap. The melt's height is fixed by an assumed volume for each oxide, which the added thickness mostly repeats.", "note": "This is one small glass. Its step scatters from glass to glass by 0.6 to 1.2 V, depending on the layer, so only the mean of many is a prediction. A state's shares are as our DFT code divides it among the atoms, and another division would give other shares.", "caution": "Some of these results are doubtful; see the notes after them.", "zero_of_the_shifts": "The blank only adds HfO₂ to HfO₂, which should shift nothing, yet its vacuum step lies 0.26 ± 0.05 V from that of the stack with no layer, for an unknown cause. So the zero of these shifts is unsure by about that much, and those from the blank were mostly more negative than the measured ones.", "threshold_shift_of_all_cells_V": {"mean": -0.546, "standard_error": 0.072, "cells": 128, "mean_from_the_stack_with_no_layer": -0.282}, "r2SCAN": {"vacuum_step_hafnia_less_silica_eV": -1.0, "slab_gap_eV": 4.047, "highest_filled_state_shares": {"O": 0.93, "Si": 0.0, "Hf": 0.03, "La": 0.02, "Sm": 0.01}, "lowest_empty_state_shares": {"O": 0.43, "Si": 0.01, "Hf": 0.09, "La": 0.41, "Sm": 0.06}, "threshold_shift_V": -0.677, "largest_force_left_eV_per_angstrom": 0.265, "dopants": {"La": {"effective_coordination_number": 5.61, "oxygen_bond_angstrom": 2.439, "share_of_its_oxygens_on_Si": 0.25, "share_of_its_oxygens_on_Hf": 0.7}, "Sm": {"effective_coordination_number": 5.56, "oxygen_bond_angstrom": 2.319, "share_of_its_oxygens_on_Si": 0.36, "share_of_its_oxygens_on_Hf": 0.59}}, "Si_O_Si_bridges": 44, "oxygens_on_one_Si": 8, "O_O_bonds": 0}, "structure_from_the_learned_potentials": {"cell_angstrom": [10.5, 10.5, 29.0], "elements": "O O O O Si O O Si Si Si O O Si O O O O Si Si O O O O O Si Si O Si O O O O O Si Si Si O Si Si Si Si O O O O O O Si O O O O O O O O O O Si Si Si O O Si O O Si O O O Si O O O Hf O O Hf O O O Hf O O Hf O Hf Hf O O O O Hf Hf Hf O O O Hf Hf O O O O O O O Hf Hf Hf Hf O O Hf Hf O O O O Hf O O Hf Hf O Hf O Hf O O O Hf O O O O O O Hf O O O O O La O O O O O O La O O La O Sm Sm O La O Sm Sm O", "tags": "01001011111001110110111010011010100000000111001001101010000100000110111021211212122221222112111221122222221111111222111112112112121212122222121111111111111111111111", "positions_angstrom": [[6.782, 2.084, 7.272], [7.419, 8.664, 13.401], [2.41, 1.189, 8.07], [6.141, 0.869, 5.033], [2.16, 5.343, 11.956], [6.708, 7.78, 6.301], [8.31, 8.661, 10.623], [10.381, 1.212, 11.311], [0.152, 5.474, 9.584], [5.96, 8.745, 12.683], [10.032, 2.555, 12.107], [4.824, 8.987, 5.154], [7.979, 6.825, 6.719], [5.704, 4.796, 11.567], [4.771, 6.158, 9.591], [1.604, 5.491, 10.395], [10.348, 5.186, 7.955], [2.394, 0.436, 9.533], [8.479, 7.42, 9.654], [9.706, 1.882, 7.675], [1.349, 1.094, 10.612], [7.255, 9.528, 17.987], [10.007, 6.909, 10.045], [5.014, 4.557, 7.47], [5.21, 0.82, 10.918], [10.426, 5.354, 6.339], [1.465, 5.712, 5.887], [9.885, 4.163, 12.067], [2.069, 9.39, 9.145], [2.702, 5.34, 8.165], [9.791, 4.397, 10.451], [10.083, 3.88, 5.783], [5.742, 10.18, 11.92], [9.359, 0.531, 8.509], [7.016, 2.098, 5.66], [4.957, 0.007, 5.761], [5.346, 5.989, 5.211], [6.513, 0.741, 8.13], [1.21, 9.049, 7.793], [5.143, 7.518, 5.821], [9.977, 2.309, 6.129], [5.719, 7.487, 11.685], [10.137, 0.137, 12.567], [8.911, 4.899, 13.09], [9.336, 6.486, 5.844], [7.905, 10.429, 8.148], [3.778, 0.406, 10.326], [2.366, 6.455, 7.038], [0.948, 1.643, 5.794], [7.377, 6.268, 10.046], [6.159, 1.098, 9.654], [7.331, 5.355, 6.908], [9.229, 6.108, 16.419], [8.602, 1.874, 5.32], [4.14, 3.609, 9.751], [1.222, 7.476, 7.583], [6.362, 3.542, 5.26], [3.753, 7.246, 6.684], [2.174, 0.802, 6.474], [5.922, 6.2, 10.747], [5.979, 4.816, 6.189], [10.334, 9.829, 8.068], [5.356, 10.391, 7.359], [4.13, 4.898, 8.786], [1.809, 9.721, 6.446], [2.809, 6.567, 12.711], [4.547, 3.666, 11.34], [3.577, 0.885, 5.653], [9.376, 0.888, 10.092], [3.188, 4.064, 12.101], [0.403, 0.226, 14.14], [8.545, 7.534, 8.039], [7.595, 5.563, 22.141], [5.646, 6.743, 16.142], [2.343, 6.682, 22.437], [2.338, 6.912, 20.31], [3.763, 4.408, 17.562], [9.345, 1.431, 22.439], [9.411, 6.947, 20.209], [7.593, 8.089, 21.949], [2.431, 0.68, 16.549], [4.093, 4.099, 23.537], [4.085, 2.842, 21.954], [5.843, 8.055, 23.9], [2.343, 1.434, 22.439], [9.275, 9.443, 19.75], [5.845, 6.681, 22.432], [4.092, 9.348, 23.535], [2.346, 5.248, 23.967], [0.744, 7.077, 18.242], [2.306, 9.444, 20.063], [0.59, 8.089, 21.951], [7.578, 8.279, 19.785], [2.348, 0.387, 18.51], [4.013, 3.059, 19.934], [5.846, 5.247, 23.961], [0.591, 2.84, 21.956], [4.13, 9.738, 18.351], [5.77, 0.291, 18.768], [5.844, 1.431, 22.437], [9.344, 2.804, 23.909], [2.341, 8.056, 23.907], [5.843, 10.495, 23.964], [2.344, 10.497, 23.965], [4.093, 0.316, 22.145], [7.593, 2.839, 21.953], [4.178, 1.804, 18.322], [9.572, 5.842, 18.378], [5.737, 5.916, 18.111], [0.504, 3.079, 19.763], [4.071, 8.293, 19.864], [3.956, 6.956, 18.317], [6.877, 1.804, 17.864], [0.593, 9.344, 23.536], [7.594, 9.344, 23.534], [9.344, 10.494, 23.965], [0.733, 9.631, 18.031], [5.817, 6.929, 20.176], [5.575, 4.257, 19.509], [10.224, 5.429, 14.731], [9.254, 4.27, 19.563], [7.594, 0.314, 22.147], [2.361, 5.692, 18.626], [5.269, 3.01, 16.983], [9.343, 8.052, 23.903], [0.552, 8.432, 19.812], [6.615, 4.436, 17.085], [7.595, 4.097, 23.534], [5.756, 1.656, 20.348], [9.342, 5.246, 23.963], [10.346, 3.636, 15.444], [0.594, 4.096, 23.54], [2.333, 1.68, 20.258], [5.842, 2.807, 23.905], [4.456, 2.33, 15.39], [0.594, 0.313, 22.146], [0.596, 5.561, 22.147], [2.342, 2.806, 23.911], [9.346, 6.68, 22.434], [4.085, 8.091, 21.951], [9.391, 1.762, 20.163], [4.093, 5.565, 22.146], [9.682, 7.482, 14.375], [0.744, 4.534, 18.118], [9.318, 0.497, 17.871], [1.552, 6.109, 15.386], [4.877, 8.66, 13.878], [7.612, 6.836, 18.282], [1.302, 9.379, 14.003], [5.056, 2.195, 11.781], [2.382, 4.246, 20.036], [1.792, 2.944, 16.072], [2.991, 8.504, 15.817], [5.897, 9.435, 20.231], [3.485, 0.04, 14.703], [0.794, 4.816, 12.734], [9.39, 8.484, 12.496], [3.727, 6.895, 14.753], [1.42, 1.463, 14.167], [7.578, 7.762, 15.776], [0.789, 1.883, 18.182], [0.912, 8.288, 15.954], [7.475, 3.078, 19.746], [9.897, 10.419, 15.398]]}, "structure_after_r2SCAN": {"cell_angstrom": [10.5, 10.5, 29.0], "elements": "O O O O Si O O Si Si Si O O Si O O O O Si Si O O O O O Si Si O Si O O O O O Si Si Si O Si Si Si Si O O O O O O Si O O O O O O O O O O Si Si Si O O Si O O Si O O O Si O O O Hf O O Hf O O O Hf O O Hf O Hf Hf O O O O Hf Hf Hf O O O Hf Hf O O O O O O O Hf Hf Hf Hf O O Hf Hf O O O O Hf O O Hf Hf O Hf O Hf O O O Hf O O O O O O Hf O O O O O La O O O O O O La O O La O Sm Sm O La O Sm Sm O", "tags": "01001011111001110110111010011010100000000111001001101010000100000110111021211212122221222112111221122222221111111222111112112112121212122222121111111111111111111111", "positions_angstrom": [[6.782, 2.084, 7.272], [7.589, 8.521, 13.199], [2.41, 1.189, 8.07], [6.141, 0.869, 5.033], [2.065, 5.245, 11.871], [6.708, 7.78, 6.301], [8.318, 8.684, 10.549], [10.285, 1.183, 11.244], [0.087, 5.406, 9.565], [6.084, 8.672, 12.642], [9.929, 2.498, 12.067], [4.824, 8.987, 5.154], [7.979, 6.825, 6.719], [5.66, 4.814, 11.57], [4.764, 6.164, 9.562], [1.55, 5.36, 10.315], [10.348, 5.186, 7.955], [2.372, 0.434, 9.534], [8.447, 7.414, 9.64], [9.706, 1.882, 7.675], [1.255, 1.066, 10.542], [6.882, 9.111, 17.527], [9.964, 6.842, 10.08], [5.014, 4.557, 7.47], [5.189, 0.791, 10.948], [10.426, 5.354, 6.339], [1.465, 5.712, 5.887], [9.776, 4.087, 11.978], [2.079, 9.381, 9.139], [2.702, 5.34, 8.165], [9.698, 4.317, 10.366], [10.083, 3.88, 5.783], [5.646, 10.142, 12.0], [9.359, 0.531, 8.509], [7.016, 2.098, 5.66], [4.957, 0.007, 5.761], [5.346, 5.989, 5.211], [6.513, 0.741, 8.13], [1.21, 9.049, 7.793], [5.143, 7.518, 5.821], [9.977, 2.309, 6.129], [5.675, 7.514, 11.581], [9.951, 0.037, 12.364], [8.792, 4.871, 12.952], [9.336, 6.486, 5.844], [7.905, 10.429, 8.148], [3.716, 0.422, 10.404], [2.366, 6.455, 7.038], [0.948, 1.643, 5.794], [7.366, 6.24, 10.025], [6.117, 1.029, 9.661], [7.331, 5.355, 6.908], [8.717, 5.522, 16.067], [8.602, 1.874, 5.32], [4.123, 3.613, 9.754], [1.222, 7.476, 7.583], [6.362, 3.542, 5.26], [3.753, 7.246, 6.684], [2.174, 0.802, 6.474], [5.909, 6.195, 10.715], [5.979, 4.816, 6.189], [10.334, 9.829, 8.068], [5.356, 10.391, 7.359], [4.13, 4.898, 8.786], [1.809, 9.721, 6.446], [2.625, 6.531, 12.581], [4.536, 3.649, 11.338], [3.577, 0.885, 5.653], [9.266, 0.958, 10.041], [3.161, 4.031, 12.104], [0.293, 0.063, 13.831], [8.545, 7.534, 8.039], [7.18, 5.144, 21.669], [5.519, 6.15, 15.831], [1.928, 6.263, 21.966], [1.911, 6.503, 19.756], [3.574, 4.086, 16.912], [8.93, 1.012, 21.967], [9.004, 6.586, 19.808], [7.178, 7.67, 21.477], [2.078, 0.123, 16.102], [3.678, 3.68, 23.066], [3.67, 2.423, 21.483], [5.428, 7.636, 23.429], [1.928, 1.015, 21.967], [8.872, 9.069, 19.334], [5.43, 6.262, 21.961], [3.678, 8.929, 23.064], [1.931, 4.829, 23.496], [0.24, 6.744, 17.786], [1.931, 9.058, 19.654], [0.175, 7.67, 21.48], [7.203, 7.922, 19.361], [1.971, 0.011, 18.11], [3.604, 2.652, 19.489], [5.432, 4.828, 23.489], [0.176, 2.421, 21.485], [3.723, 9.349, 17.919], [5.378, -0.138, 18.304], [5.429, 1.012, 21.966], [8.929, 2.385, 23.437], [1.926, 7.637, 23.435], [5.428, 10.076, 23.492], [1.93, 10.078, 23.493], [3.678, -0.102, 21.674], [7.178, 2.42, 21.482], [3.796, 1.473, 17.799], [9.133, 5.44, 18.024], [5.384, 5.49, 17.805], [0.137, 2.724, 19.295], [3.647, 7.872, 19.396], [3.58, 6.582, 17.786], [6.516, 1.314, 17.371], [0.178, 8.925, 23.064], [7.179, 8.925, 23.062], [8.929, 10.075, 23.494], [0.348, 9.312, 17.72], [5.391, 6.535, 19.725], [5.068, 3.936, 19.24], [10.05, 5.145, 14.673], [8.943, 3.943, 19.326], [7.179, -0.105, 21.675], [1.918, 5.353, 17.92], [5.019, 2.604, 16.543], [8.928, 7.634, 23.432], [0.156, 8.038, 19.405], [6.473, 3.917, 17.116], [7.18, 3.678, 23.062], [5.335, 1.233, 19.862], [8.928, 4.828, 23.491], [10.232, 3.255, 14.96], [0.179, 3.677, 23.069], [1.94, 1.293, 19.823], [5.428, 2.388, 23.434], [4.316, 1.796, 14.961], [0.179, -0.106, 21.674], [0.181, 5.142, 21.676], [1.927, 2.387, 23.439], [8.931, 6.261, 21.962], [3.67, 7.672, 21.48], [9.025, 1.366, 19.619], [3.678, 5.146, 21.674], [9.676, 7.232, 14.384], [0.258, 4.155, 17.654], [8.923, 0.168, 17.488], [1.446, 5.68, 15.561], [5.185, 8.419, 13.971], [7.244, 6.468, 17.92], [1.058, 9.132, 13.579], [5.084, 2.196, 11.766], [2.026, 3.858, 19.335], [1.59, 2.494, 15.716], [2.91, 8.209, 15.366], [5.492, 9.028, 19.772], [3.405, -0.335, 14.258], [0.695, 4.73, 12.624], [9.655, 8.168, 12.344], [3.589, 6.382, 14.668], [1.42, 1.196, 13.723], [7.278, 7.435, 15.458], [0.477, 1.525, 17.714], [0.779, 8.219, 15.72], [7.069, 2.756, 19.214], [9.849, 10.334, 15.128]]}, "notes_on_the_results": {"known_limit": "Where our DFT code holds a lanthanide's 4f shell in the core, it uses pslibrary's PAW files with an added f projector. That projector was set by agreement with VASP, so a repeat in VASP isn't wholly independent. "}, "run_times": ["melt and quench of 2 cells with the learned potential PET-MAD, 64 runs (164 atoms): 2,513 to 6,662 s each on 4 vCPUs (AMD EPYC, Intel Xeon).", "r²SCAN relaxation in our DFT code, 128 runs (164 atoms): 166 to 1,082 s each on 16 vCPUs (AMD EPYC, Intel Xeon).", "HSE06 single point in our DFT code, 4 runs (164 atoms): 564 to 1,004 s each on 16 vCPUs (AMD EPYC, Intel Xeon)."]}